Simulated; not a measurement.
{"formula": "VCoAs", "space_group": "F-43m", "property": "relaxed structure and formation energy", "method": {"name": "r²SCAN", "program": "dft", "known_error": "On magnetic metals in our tests, it missed measured formation enthalpies by 0.08 eV per atom and volumes by 2% on average. Its competing phases and elements may have used any of our builds. Put on one zero, their energies agreed within 0.13 meV per atom in nine of ten, but about one magnetic run in fifty ended in another state."}, "notes": ["A learned potential took the relaxation's first steps, and DFT finished it. No distortion of lower symmetry was looked for, except any that an order of spins or orbitals brings, so the crystal may be unstable against one.", "The hull is built from a list of measured and predicted phases of these elements, in the same method. Most of those were relaxed by a learned potential and then loosely by DFT, which in a few left the potential's cell as it was.", "In our tests the cohesive energies of 22 transition metals missed by 0.4 eV per atom on average, and a compound carries its elements' errors in proportion.", "The states at the Fermi level are averaged over about 0.1 eV.", "The formation energy is relative to bcc V, ferromagnetic fcc Co (lower in r²SCAN than its usual form) and black As (not its usual form).", "r²SCAN puts the magnetic metals Cr, Fe and Co too low in energy beside many of their compounds, so one that has been made can seem unstable, most of all where that element is among its competing phases. In our tests, the formation energies of CoSb, Co₂P, Zr₂Co, HfCo₂, FeGe, FeSi and Cr₃Si lay about 0.1 to 0.2 eV per atom above measured ones, but those of Pt's alloys with Cr or Fe (CrPt₃, FePt, FePt₃ and Fe₃Pt) lay about as far below.", "r²SCAN can give a metal moments that are too large, or that the real one lacks, and can choose the wrong order."], "values": {"formation_energy_eV_per_atom": -0.375, "energy_above_hull_meV_per_atom": 69, "cohesive_energy_eV_per_atom": 4.46, "band_gap_eV": 0.0, "states_at_fermi_level_per_eV_per_atom": 0.8, "unenhanced_sommerfeld_coefficient_mJ_per_K2_per_mol_of_atoms": 1.88, "density_g_per_cm3": 7.35, "volume_Å3_per_atom": 13.91, "magnetic_order": "ferrimagnetic", "kind_of_order_is_decided_in_this_method": true, "net_moment_μB_per_formula_unit": 1.0, "dimensions_of_bonding": 3, "is_polar": false, "nearest_neighbours_Å": {"Co–As": 2.38, "V–Co": 2.38}, "neighbours": {"V": "4 Co at 2.38 Å and 6 As at 2.75 Å", "Co": "4 V at 2.38 Å and 4 As at 2.38 Å [CoAs₄ tetrahedron]", "As": "4 Co at 2.38 Å and 6 V at 2.75 Å"}, "shortest_distances_of_other_pairs_Å": {"V–V": 3.89, "Co–Co": 3.89}, "lowest_mixture_of_other_formulas": [{"formula": "V4Co5As5", "space_group": "I-4", "share_of_atoms": 0.583, "formation_energy_eV_per_atom": -0.444, "structure_is_from": "OQMD"}, {"formula": "V4As3", "space_group": "C2/m", "share_of_atoms": 0.292, "formation_energy_eV_per_atom": -0.629, "structure_is_from": "the Materials Project"}, {"formula": "Co", "share_of_atoms": 0.125}], "energy_above_that_mixture_meV_per_atom": 68}, "structure": {"cell": {"a": 5.507}, "sites": [["V", "4a", 0, 0, 0], ["Co", "4c", 0.25, 0.25, 0.25], ["As", "4b", 0.5, 0.5, 0.5]], "relaxed_in": "r²SCAN", "before_relaxation": {"source": "a calculated one from the Open Quantum Materials Database", "space_group": "F-43m", "cell": {"a": 5.524}, "sites": [["V", "4a", 0, 0, 0], ["Co", "4c", 0.25, 0.25, 0.25], ["As", "4b", 0.5, 0.5, 0.5]]}}, "notes_on_the_results": {"notes": ["Through its 6 As, V shares faces with 4 Co, edges with 12 V, and corners with 6 V (V–As–V 180°) and 12 Co. Through its 4 As, Co shares faces with 4 V, and corners with 12 V and 12 Co (Co–As–Co 109°).", "The crystal lies 69 meV per atom above another structure of this formula, one from the Materials Project in space group Pnma. That structure has a formation energy of −0.444 eV per atom and 12.9 Å³ per atom, and is listed with 12 atoms in its primitive cell. On its own mesh of k-points, that structure's gap is 0.2 eV in r²SCAN (a full calculation may find another magnetic order, and a gap that differs by about 1 eV).", "The relaxed crystal is itself among the listed phases, one built by analogy with a form of VCoSb."]}, "run_times": {"relaxation_and_ground_state": ["The learned potential PET-OMat, first guess at the structure, which DFT may not use (3 atoms): 7 s on 4 vCPUs (AMD EPYC).", "r²SCAN single point (3 atoms, 6×6×6 k-mesh, spin-polarised): 7 s on 4 vCPUs (Intel Xeon).", "r²SCAN relaxation (3 atoms, 1,024 k-points, spin-polarised, 5 steps): 13 s on 4 vCPUs (Intel Xeon).", "r²SCAN relaxation, 2 runs (spin-polarised): 9 s (3 atoms, 17×17×17 k-mesh, 2 steps) and 33 s (12 atoms, 245 k-points, 5 steps) on 16 vCPUs (Intel Xeon).", "r²SCAN single point, 10 runs (light settings): from 5 s (3 atoms, 9×9×9 k-mesh) to 95 s (12 atoms, 256 k-points, spin-polarised) on 4 vCPUs (Intel Xeon), summing to 4.5 min.", "r²SCAN single point (12 atoms, 600 k-points, spin-polarised): 46 s on 16 vCPUs (Intel Xeon).", "r²SCAN single point with band energies, 2 runs (3 atoms, 17×17×17 k-mesh, spin-polarised): 17 s (bands at 28 k-points) and 23 s (bands at 177 k-points) on 4 vCPUs (Intel Xeon).", "Together these used 46 vCPU-minutes."]}}